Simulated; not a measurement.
{"material": "ZrSi on ZnS(110)", "family": "semiconductors under one contact", "design": {"semiconductor": "ZnS", "face": "(110)", "contact": "ZrSi"}, "name": "ZrSi on ZnS(110)", "semiconductor": "ZnS", "semiconductor_face": "(110)", "contact": "ZrSi", "contact_structure": "FeB type", "contact_space_group": "Pnma", "spin": "none, so any magnetic order is left out", "terminating_element": null, "segregated_element": null, "method": "Periodic cells of alternating semiconductor and contact, each with two interfaces and its own orientation of the contact, which takes the strain. The learned potential PET-MAD chose each cell's endings and arrangement. Our DFT code then relaxed all but the semiconductor's middle in r²SCAN (PAW, 480 eV). A barrier joins r²SCAN's Fermi level to the bulk's HSE06 band edges through the electrostatic potential in that middle, with spin–orbit coupling in the valence edge. It and the interface energy are means of the cell's two interfaces. The interface energy is against the bulk semiconductor and the strained contact, whose strain energy is the learned potential's, at the chemical potentials given, which are in the middle of any range that is left free, and against the pure element for any added atoms. That with no reservoir has each cell at the potentials that favour it least, of those that the two crystals allow. A relaxation has settled once its forces are under 0.12 eV/Å and the next step promises under 0.03 eV, or once they are under 0.35 eV/Å and two steps have gained under 0.03 eV.", "check_against_measurements": {"summary": "The calculated electron barriers were compared with 84 published values, for cleanly laid metals and a few silicides on 16 semiconductors, and their difference between two semiconductors under one contact was 0.42 eV off (root mean square), or 0.38 eV without two partly finished cases. Diamond, SiC, GaN and ZnO were then set aside, as their barriers had been 0.6 to 1.2 eV off in separate checks of changing the contact, and on the other eleven it was 0.30 eV off, against 0.58 eV for predicting none, with barriers that were 0.16 eV too low on average, and nearly 0.4 eV on ZnS, ZnTe and CdTe. The difference between two contacts on one III–V crystal was worse than predicting none, and so was that between two nitrides or other such compounds on Si or Ge. On Ge, counting a later comparison, six of the seven contacts that were calculated under 0.35 eV measure 0.49 to 0.60. The ordered alloys, InAs, GaSb, AlSb, AlP, BP, BAs, BeTe, CdSe, the polar faces of CdS, compound contacts on any of these but Si and Ge, hole barriers, interface energies and the effect of changing the face are unchecked.", "properties": {"electron barrier": {"bar": "missed, with an error in a change of 0.42 eV, against a bar of 0.40 and 1.50 for predicting no change, once two partly finished cases are counted", "least_change_taken_as_resolved": "0.45 eV"}}, "failed": {"a barrier's change between two contacts on one III–V crystal": "an error in a change of 0.22 eV, against a bar of 0.40 and 0.17 for predicting no change", "a barrier's change between two nitrides or other such compounds on Si or Ge": "an error in a change of 0.36 eV, against a bar of 0.40 and 0.26 for predicting no change"}}, "notes": ["every interface is clean and at 0 K; the search lets the outer 3 to 4 Å of each crystal mix, which for a reactive metal can take up most or all of the contact, as that may be only 11 Å thick", "the search is short and can miss the lowest arrangement, and the barriers have no image lowering or band bending", "the k-mesh is shifted to leave out the zone's centre, so states at a band's very edge aren't sampled; a negative barrier means that the Fermi level lies in the band, and its size is rough", "VASP supplied the band edges' small steps from the k-mesh to the true extrema, and the spin–orbit shift"], "caution": "Some of these results are doubtful; see the notes after them.", "electron_barrier_eV": 0.89, "hole_barrier_eV": 2.47, "hse06_band_gap_eV": 3.36, "interface_energy_J_per_m2": -0.54, "interface_energy_with_no_reservoir_J_per_m2": 1.19, "values_are": "means over the cells", "cells_without_a_result": 0, "barrier_standard_error_eV": 0.65, "barrier_standard_error_is": "from the difference between a cell's two interfaces", "chemical_potentials_against_the_elements_eV": {"Zn": -0.98, "S": -0.98, "Zr": -0.99, "Si": -0.99}, "cells": [{"contact_face": "(100)", "contact_strains_percent": [1.4, 0.4], "area_angstrom2": 41.1, "formula": "S27Si12Zn23Zr17", "electron_barrier_eV": 0.89, "hole_barrier_eV": 2.47, "interface_energy_J_per_m2": -0.54, "rough_electron_barriers_at_the_semiconductors_upper_and_lower_faces_from_the_field_in_its_middle_eV": [0.24, 1.54], "k_mesh": [4, 4, 1], "largest_force_eV_per_angstrom": 0.055, "relaxation_settled": true, "thickest_mixed_layer_angstrom": 1.6, "contact_atoms": 29, "contact_atoms_over_3.6_angstrom_from_the_semiconductors": 16, "structure_from_the_learned_potential": {"lattice_angstrom": [[3.81, 5.388, 0.0], [-3.81, 5.388, 0.0], [-0.002, 4.189, 37.255]], "species": ["Si", "Si", "Si", "Si", "Zr", "Zr", "Zr", "Zr", "S", "S", "S", "Zr", "Zn", "Zn", "S", "S", "Zn", "Zn", "Zn", "S", "S", "S", "S", "Zn", "Zn", "S", "S", "Zn", "Zn", "S", "S", "Zn", "Zn", "S", "S", "Zn", "Zn", "S", "S", "Zn", "Zn", "S", "S", "Zn", "Zn", "S", "S", "Zn", "Zn", "S", "S", "Zn", "Zn", "Zn", "Zn", "S", "S", "S", "S", "Zr", "Zr", "Zr", "Zr", "Si", "Si", "Si", "Si", "Zr", "Zr", "Zr", "Zr", "Si", "Si", "Si", "Si", "Zr", "Zr", "Zr", "Zr"], "cartesian_positions_angstrom": [[-1.907, 8.042, -16.31], [1.901, 8.042, -16.309], [-0.004, 9.461, -15.664], [-0.003, 4.058, -15.628], [-0.003, 6.667, -14.862], [-0.003, 1.302, -14.853], [-1.99, 3.984, -13.691], [1.986, 3.981, -13.69], [-1.95, 6.643, -13.086], [1.941, 6.641, -13.085], [-0.005, 9.464, -11.677], [-0.004, 6.958, -11.531], [-0.001, 4.044, -11.567], [-0.003, 10.849, -9.684], [1.854, 6.79, -9.573], [-1.86, 6.79, -9.574], [-0.003, 5.241, -9.354], [1.845, 8.079, -7.633], [-1.846, 8.08, -7.634], [-0.001, 9.502, -7.72], [-0.0, 3.956, -7.53], [-1.894, 6.74, -5.723], [1.894, 6.739, -5.722], [-3.81, 5.39, -5.743], [0.0, 5.394, -5.688], [0.0, 9.429, -3.81], [0.0, 4.041, -3.81], [1.905, 2.694, -3.81], [1.905, 8.082, -3.81], [-1.905, 6.735, -1.905], [1.905, 6.735, -1.905], [0.0, 0.0, -1.905], [0.0, 5.388, -1.905], [0.0, 9.429, 0.0], [0.0, 4.041, 0.0], [-1.905, 8.082, 0.0], [-1.905, 2.694, 0.0], [-1.905, 6.735, 1.905], [1.905, 6.735, 1.905], [-3.81, 5.388, 1.905], [0.0, 5.388, 1.905], [0.0, 9.429, 3.81], [0.0, 4.041, 3.81], [1.905, 2.694, 3.81], [-1.905, 2.694, 3.81], [-1.904, 6.754, 5.771], [1.906, 6.753, 5.771], [-3.808, 5.411, 5.667], [0.002, 5.411, 5.667], [0.002, 9.412, 7.56], [0.002, 4.024, 7.559], [1.907, 8.074, 7.71], [-1.903, 8.074, 7.71], [0.008, 10.789, 9.336], [0.008, 5.401, 9.336], [1.908, 6.817, 9.723], [-1.902, 6.817, 9.723], [-0.008, 4.187, 11.331], [-0.008, 9.575, 11.331], [-0.007, 1.509, 11.946], [-0.007, 6.897, 11.946], [-1.912, 4.225, 13.106], [1.897, 4.225, 13.106], [1.899, 6.829, 13.88], [-1.912, 6.829, 13.88], [-0.008, 8.24, 14.543], [-0.008, 2.852, 14.544], [-0.007, 5.527, 15.459], [-0.007, 10.915, 15.46], [1.898, 8.208, 16.501], [-1.911, 8.208, 16.501], [1.897, 5.58, 17.459], [-1.912, 5.58, 17.459], [-0.007, 9.509, 18.035], [-0.007, 4.121, 18.03], [-0.006, 6.877, 18.992], [-0.006, 1.488, 18.99], [-1.908, 4.17, 20.028], [1.896, 4.169, 20.028]]}, "structure_relaxed_in_r2scan": {"lattice_angstrom": [[3.81, 5.388, 0.0], [-3.81, 5.388, 0.0], [-0.004, 4.099, 37.178]], "species": ["Si", "Si", "Si", "Si", "Zr", "Zr", "Zr", "Zr", "S", "S", "S", "Zr", "Zn", "Zn", "S", "S", "Zn", "Zn", "Zn", "S", "S", "S", "S", "Zn", "Zn", "S", "S", "Zn", "Zn", "S", "S", "Zn", "Zn", "S", "S", "Zn", "Zn", "S", "S", "Zn", "Zn", "S", "S", "Zn", "Zn", "S", "S", "Zn", "Zn", "S", "S", "Zn", "Zn", "Zn", "Zn", "S", "S", "S", "S", "Zr", "Zr", "Zr", "Zr", "Si", "Si", "Si", "Si", "Zr", "Zr", "Zr", "Zr", "Si", "Si", "Si", "Si", "Zr", "Zr", "Zr", "Zr"], "cartesian_positions_angstrom": [[-1.905, 8.172, -16.325], [1.901, 8.172, -16.325], [-0.002, 9.577, -15.618], [-0.002, 4.18, -15.616], [-0.002, 6.762, -14.912], [-0.002, 1.44, -14.875], [-1.974, 4.102, -13.685], [1.971, 4.102, -13.685], [-1.927, 6.757, -13.106], [1.923, 6.757, -13.106], [-0.002, 9.418, -11.651], [-0.002, 6.796, -11.499], [-0.004, 3.932, -11.527], [-0.001, 10.803, -9.71], [1.878, 6.776, -9.581], [-1.88, 6.775, -9.581], [0.002, 5.128, -9.359], [1.849, 8.054, -7.661], [-1.849, 8.054, -7.661], [-0.0, 9.473, -7.705], [-0.0, 3.938, -7.464], [-1.9, 6.735, -5.71], [1.9, 6.735, -5.71], [-3.81, 5.379, -5.766], [-0.0, 5.412, -5.685], [0.0, 9.429, -3.81], [0.0, 4.041, -3.81], [1.905, 2.694, -3.81], [1.905, 8.082, -3.81], [-1.905, 6.735, -1.905], [1.905, 6.735, -1.905], [0.0, 0.0, -1.905], [0.0, 5.388, -1.905], [0.0, 9.429, 0.0], [0.0, 4.041, 0.0], [-1.905, 8.082, 0.0], [-1.905, 2.694, 0.0], [-1.905, 6.735, 1.905], [1.905, 6.735, 1.905], [-3.81, 5.388, 1.905], [0.0, 5.388, 1.905], [0.0, 9.429, 3.81], [0.0, 4.041, 3.81], [1.905, 2.694, 3.81], [-1.905, 2.694, 3.81], [-1.906, 6.752, 5.758], [1.904, 6.752, 5.758], [-3.811, 5.412, 5.667], [-0.001, 5.412, 5.667], [-0.002, 9.406, 7.548], [-0.002, 4.019, 7.548], [1.903, 8.062, 7.715], [-1.907, 8.062, 7.715], [-0.003, 10.76, 9.346], [-0.003, 5.373, 9.346], [1.902, 6.808, 9.7], [-1.909, 6.808, 9.7], [-0.006, 4.234, 11.349], [-0.006, 9.62, 11.349], [-0.006, 1.567, 11.937], [-0.006, 6.952, 11.938], [-1.911, 4.239, 13.141], [1.899, 4.239, 13.141], [1.899, 6.864, 13.883], [-1.91, 6.864, 13.883], [-0.006, 8.282, 14.569], [-0.006, 2.893, 14.567], [-0.006, 5.546, 15.434], [-0.006, 10.935, 15.433], [1.899, 8.227, 16.51], [-1.911, 8.227, 16.51], [1.899, 5.591, 17.42], [-1.911, 5.591, 17.42], [-0.006, 9.539, 18.0], [-0.006, 4.147, 17.995], [-0.006, 6.903, 18.892], [-0.006, 1.519, 18.888], [-1.906, 4.2, 19.979], [1.894, 4.2, 19.979]]}}], "notes_on_the_results": {"notes": ["in cell 1 the two interfaces together are rich in the semiconductor's anions, as the search could choose among a face's endings and add atoms; a real contact with fewer to draw on could have another barrier", "in its cell the two crystals have mixed, so the interface isn't abrupt: the barrier there is that of the mixed layer found, and not of the contact's own crystal and face, and the interface energy includes the heat of that reaction, as far as this thin cell and short search let it go", "the search could add or remove atoms at the chemical potentials given, as if from a reservoir, and the interface energy includes what that gained; had the two crystals been their only source, with pure elements left over, the same cells would give 1.19 J/m², or less if those elements reacted in turn", "the calculated gap is 0.2 to 0.4 eV narrower than the measured one"]}, "run_times": ["structure search with the learned potential PET-MAD, 3 runs (79 to 114 atoms): 372 to 861 s each on 16 vCPUs (AMD EPYC).", "r²SCAN relaxation in our DFT code (79 atoms): 109 s on 16 vCPUs (AMD EPYC).", "r²SCAN single point in our DFT code (79 atoms): 129 s on 16 vCPUs (AMD EPYC)."]}